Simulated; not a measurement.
{"formula": "YFe2", "space_group": "I4_1/amd", "property": "a calculation that gave no result", "of": {"calculation": "the Boltzmann equation for a magnet"}, "method": {"name": "An attempt at harmonic phonons and their coupling to each spin's electrons by linear response in PBEsol, without spin–orbit coupling, and then at the Boltzmann equation", "program": "dft"}, "notes": ["The remaining notes are on the crystal's structure and ground state.", "r²SCAN puts the magnetic metals Cr, Fe and Co too low in energy beside many of their compounds, so one that has been made can seem unstable, most of all where that element is among its competing phases.", "r²SCAN can give a metal moments that are too large, or that the real one lacks, and can choose the wrong order."], "structure": {"origin_choice": 2, "cell": {"a": 5.268, "c": 7.183}, "sites": [["Y", "4a", 0, 0.75, 0.125], ["Fe", "8d", 0, 0, 0.5]], "relaxed_in": "r²SCAN", "starting_structure": "a calculated one from the Materials Project"}, "ground_state": {"method": "r²SCAN", "program": "dft", "energy_above_hull_meV_per_atom": 55, "magnetic_order": "ferrimagnetic"}, "notes_on_the_results": {"notes": ["It was stopped before it finished.", "The remaining notes are on the crystal's structure and ground state.", "The crystal's relaxation began in space group I-4 with 30 atoms in the primitive cell, and ended within 0.03 Å of the higher symmetry of space group I4_1/amd."]}, "run_times": {"this_calculation": ["PBEsol single point (30 atoms, 24 k-points, spin-polarised): 20 s on 4 vCPUs (Intel Xeon).", "PBEsol single point (30 atoms, 256 k-points, spin-polarised): 43 s on 16 vCPUs (Intel Xeon).", "PBEsol relaxation (30 atoms, 96 k-points, spin-polarised, 6 steps): 37 s on 16 vCPUs (Intel Xeon).", "PBEsol DFPT electron–phonon coupling with its ground state and Boltzmann resistivity, unfinished (30 atoms, 81 k-points, 3-point q-mesh, spin-polarised): 20 h on 60 vCPUs (Intel Xeon).", "Together these used 1200 vCPU-hours."]}}